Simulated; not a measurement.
{"formula": "AgInSe2", "space_group": "P3m1", "property": "band gap", "method": {"name": "HSE06, without phonons or spin–orbit coupling, but for the values that name the coupling", "program": "dft", "known_error": "In our tests HSE06 closed several narrow gaps, of up to 0.3 eV, and an optical one of 0.75 eV. A zero can also be false where the real crystal has a lower symmetry."}, "notes": ["The calculation keeps the crystal's symmetry, so it could miss a gap that needs orbitals or charges to order, or atoms to pair.", "The change that spin–orbit coupling makes to the gap is from HSE06 made self-consistent with it.", "The remaining notes are on the crystal's structure and ground state.", "r²SCAN+rVV10 puts Cu's and Ag's filled d levels too high, so such a compound's gap is typically 0.6 to 1.1 eV too narrow, and can close."], "values": {"band_gap_eV": 0.0, "band_gap_with_spin_orbit_eV": 0.0}, "measured": ["Measured on AgInSe2 (I-42d): band gap 1.18 eV.", "Measured on AgInSe2 (chalcopyrite, I-42d): band gap 1.23 eV.", "Measured on AgInSe2 (chalcopyrite, I-42d): band gap 1.2 eV (direct)."], "structure": {"cell": {"a": 4.288, "c": 7.001}, "sites": [["Ag", "1a", 0, 0, 0], ["In", "1b", "1/3", "2/3", 0.4533], ["Se", "1a", 0, 0, 0.6114], ["Se", "1b", "1/3", "2/3", 0.0952]], "relaxed_in": "r²SCAN+rVV10", "starting_structure": "a calculated one from the Alexandria database"}, "ground_state": {"method": "r²SCAN+rVV10", "program": "dft", "energy_above_hull_meV_per_atom": 94, "band_gap_eV": 0.0, "magnetic_order": "none"}, "notes_on_the_results": {"notes": ["The bands touch, cross or nearly do, so any gap is under 0.05 eV.", "The band edges aren't followed once the gap has closed, so how far the bands overlap or have crossed is unknown.", "With the coupling, the bands touch or nearly do, so any gap is under 0.05 eV.", "The remaining notes are on the crystal's structure and ground state.", "The crystal lies 94 meV per atom above another structure of this formula, a measured one (COD 1509409) in space group I-42d."]}, "run_times": {"this_property": ["HSE06 single point with band energies (4 atoms, 196 k-points, bands at 4 k-points): 37 s on 16 vCPUs (AMD EPYC).", "HSE06 single point (4 atoms, 196 k-points): 20 s on 16 vCPUs (AMD EPYC).", "r²SCAN+SOC single point with band energies (4 atoms, 288 k-points, with a search for the band edges over many further k-points): 9 s on 16 vCPUs (AMD EPYC).", "HSE06+SOC single point with band energies, 2 runs (4 atoms, 196 k-points, bands at 1 k-point): 2.3 to 2.6 min each on 16 vCPUs (AMD EPYC).", "r²SCAN single point, 2 runs (4 atoms): 6 s (108 k-points) and 29 s (2,304 k-points) on 4 vCPUs (AMD EPYC).", "r²SCAN single point with band energies, 3 runs (4 atoms, 450 k-points): from 12 s (bands at 51 k-points) to 27 s (bands at 254 k-points) on 4 vCPUs (AMD EPYC), summing to 54 s.", "r²SCAN single point with band energies (4 atoms, 450 k-points, bands at 824 k-points): 20 s on 16 vCPUs (AMD EPYC).", "Together these used 1.8 vCPU-hours."]}}